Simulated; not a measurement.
{"formula": "VCl3", "space_group": "R-3", "property": "magnetic order and moments", "units": {"net spin moment": "μB per formula unit", "spin moment of V": "μB"}, "notes": ["An atom's calculated moment is the spin within a sphere whose radius is about 0.4 of its shortest bond. That isn't what is measured: in an ionic crystal it leaves out part of the ion's spin, a tenth in one test. So no difference from a measured moment is worked out.", "The measured volume is a single paper's, mostly at room temperature, and other papers' can differ from it by 1 or 2%.", "A ground state's magnetic order is among collinear orders.", "A ground state's net spin moment is of the spins alone.", "A ground state's spin moment of V is of the spin within an atomic sphere.", "A hybrid's magnetic order is among a few collinear orders from r²SCAN's search.", "The starting structure is a measured one from the Crystallography Open Database, with 8 atoms in the primitive cell.", "The ground states with a U are in r²SCAN+U+rVV10 (U = 1 eV on V) and PBE+U (U = 2.4 eV on V).", "Each ground state has the lowest of a few collinear magnetic orders, which needn't be the real crystal's.", "A method without structure_from relaxed the crystal itself. Its time sums all of its runs on this crystal, with any search of magnetic orders. A method with structure_from starts from that ground state, whose runs its time leaves out, and so does one with relaxed_again_from, which then relaxes the crystal by its own method. Runs on elements and free atoms, which many crystals share, are mostly left out too. Machines differ, so like runs' times can differ severalfold. K-points are counted before symmetry."], "notes_on_several_methods": [{"methods": ["LDA", "AM05", "BLYP", "PBE", "PBEsol", "revPBE", "RPBE", "BEEF-vdW", "optB86b-vdW", "optB88-vdW", "PBE+D3", "rev-vdW-DF2", "revPBE+D3", "rVV10", "vdW-DF-cx", "vdW-DF3-opt2"], "note": "The ground state's runs didn't search the filling of the open d or f shell, so a state of lower energy, perhaps with a gap, may have been missed."}], "caution": "Some of these results are doubtful; see the notes after them.", "calculated": {"the local density approximation": [{"method": "LDA", "program": "our DFT code", "values": {"magnetic order": "ferromagnetic", "net spin moment": 2.0, "spin moment of V": 1.6}, "volume_above_measured_percent": -10.6, "vCPU_hours": 1.6, "longest_run": "Our DFT code, LDA relaxation (32 atoms, 216 k-points, spin-polarised, 2 steps): 1.9 min on 16 vCPUs (Intel Xeon)"}], "GGAs": [{"method": "AM05", "program": "VASP 6.6.1", "qualified_as": {"magnetic order": "undecided"}, "caution": "Some of these results are doubtful; see the notes after them.", "values": {"magnetic order": "ferromagnetic", "net spin moment": 2.0, "spin moment of V": 1.72}, "volume_above_measured_percent": 69.9}, {"method": "BLYP", "program": "our DFT code", "qualified_as": {"magnetic order": "undecided"}, "caution": "Some of these results are doubtful; see the notes after them.", "values": {"magnetic order": "ferromagnetic", "net spin moment": 2.0, "spin moment of V": 1.78}, "volume_above_measured_percent": 106.7, "vCPU_hours": 1.2, "longest_run": "Our DFT code, BLYP relaxation (16 atoms, 30 k-points, spin-polarised, 15 steps): 54 s on 16 vCPUs (Intel Xeon)"}, {"method": "PBE", "program": "VASP 6.6.1", "qualified_as": {"magnetic order": "undecided"}, "caution": "Some of these results are doubtful; see the notes after them.", "values": {"magnetic order": "ferromagnetic", "net spin moment": 2.0, "spin moment of V": 1.75}, "volume_above_measured_percent": 25.3}, {"method": "PBE", "program": "our DFT code", "qualified_as": {"magnetic order": "undecided"}, "caution": "Some of these results are doubtful; see the notes after them.", "values": {"magnetic order": "ferromagnetic", "net spin moment": 2.0, "spin moment of V": 1.75}, "volume_above_measured_percent": 25.2, "vCPU_hours": 0.68, "longest_run": "Our DFT code, PBE relaxation (8 atoms, 98 k-points, spin-polarised, 10 steps): 19 s on 4 vCPUs (Intel Xeon)"}, {"method": "PBEsol", "program": "our DFT code", "qualified_as": {"magnetic order": "undecided"}, "values": {"magnetic order": "ferromagnetic", "net spin moment": 2.0, "spin moment of V": 1.66}, "volume_above_measured_percent": 2.0, "vCPU_hours": 0.85, "longest_run": "Our DFT code, PBEsol relaxation (16 atoms, 324 k-points, spin-polarised, 6 steps): 33 s on 16 vCPUs (AMD EPYC)"}, {"method": "PBEsol", "program": "VASP 6.6.1", "qualified_as": {"magnetic order": "undecided"}, "values": {"magnetic order": "ferromagnetic", "net spin moment": 2.0, "spin moment of V": 1.66}, "volume_above_measured_percent": 1.9}, {"method": "revPBE", "program": "our DFT code", "qualified_as": {"magnetic order": "undecided"}, "caution": "Some of these results are doubtful; see the notes after them.", "values": {"magnetic order": "ferromagnetic", "net spin moment": 2.0, "spin moment of V": 1.79}, "volume_above_measured_percent": 52.3, "vCPU_hours": 1.4, "longest_run": "Our DFT code, revPBE relaxation (32 atoms, 3×3×3 k-mesh, spin-polarised, 8 steps): 82 s on 16 vCPUs (Intel Xeon)"}, {"method": "RPBE", "program": "our DFT code", "qualified_as": {"magnetic order": "undecided"}, "caution": "Some of these results are doubtful; see the notes after them.", "values": {"magnetic order": "ferromagnetic", "net spin moment": 2.0, "spin moment of V": 1.8}, "volume_above_measured_percent": 39.1, "vCPU_hours": 1.7, "longest_run": "Our DFT code, RPBE relaxation (32 atoms, 3×3×3 k-mesh, spin-polarised, 12 steps): 2.7 min on 16 vCPUs (Intel Xeon)"}], "GGAs with dispersion forces": [{"method": "BEEF-vdW", "program": "VASP 6.6.1", "qualified_as": {"magnetic order": "undecided"}, "values": {"magnetic order": "ferromagnetic", "net spin moment": 2.0, "spin moment of V": 1.82}, "volume_above_measured_percent": 14.1}, {"method": "optB86b-vdW", "program": "VASP 6.6.1", "qualified_as": {"magnetic order": "undecided"}, "values": {"magnetic order": "ferromagnetic", "net spin moment": 2.0, "spin moment of V": 1.7}, "volume_above_measured_percent": -3.0}, {"method": "optB88-vdW", "program": "VASP 6.6.1", "qualified_as": {"magnetic order": "undecided"}, "values": {"magnetic order": "ferromagnetic", "net spin moment": 2.0, "spin moment of V": 1.71}, "volume_above_measured_percent": -1.9}, {"method": "PBE+D3", "program": "our DFT code", "values": {"magnetic order": "ferromagnetic", "net spin moment": 2.0, "spin moment of V": 1.68}, "volume_above_measured_percent": -2.6, "vCPU_hours": 1.4, "longest_run": "Our DFT code, PBE+D3 relaxation (32 atoms, 216 k-points, spin-polarised, 2 steps): 71 s on 16 vCPUs (AMD EPYC)"}, {"method": "rev-vdW-DF2", "program": "VASP 6.6.1", "qualified_as": {"magnetic order": "undecided"}, "values": {"magnetic order": "ferromagnetic", "net spin moment": 2.0, "spin moment of V": 1.7}, "volume_above_measured_percent": -2.6}, {"method": "revPBE+D3", "program": "our DFT code", "values": {"magnetic order": "ferromagnetic", "net spin moment": 2.0, "spin moment of V": 1.69}, "volume_above_measured_percent": -5.1, "vCPU_hours": 1.5, "longest_run": "Our DFT code, revPBE+D3 relaxation (32 atoms, 72 k-points, spin-polarised, 10 steps): 57 s on 16 vCPUs (AMD EPYC)"}, {"method": "rVV10", "program": "VASP 6.6.1", "qualified_as": {"magnetic order": "undecided"}, "values": {"magnetic order": "ferromagnetic", "net spin moment": 2.0, "spin moment of V": 1.69}, "volume_above_measured_percent": -1.6}, {"method": "vdW-DF-cx", "program": "VASP 6.6.1", "qualified_as": {"magnetic order": "undecided"}, "values": {"magnetic order": "ferromagnetic", "net spin moment": 2.0, "spin moment of V": 1.69}, "volume_above_measured_percent": -2.4}, {"method": "vdW-DF2", "program": "VASP 6.6.1", "qualified_as": {"magnetic order": "undecided"}, "values": {"magnetic order": "ferromagnetic", "net spin moment": 2.0, "spin moment of V": 1.72}, "volume_above_measured_percent": 7.3}, {"method": "vdW-DF3-opt2", "program": "VASP 6.6.1", "values": {"magnetic order": "ferromagnetic", "net spin moment": 2.0, "spin moment of V": 1.69}, "volume_above_measured_percent": -4.3}], "meta-GGAs": [{"method": "LAK", "program": "VASP 6.6.1", "qualified_as": {"magnetic order": "undecided"}, "values": {"magnetic order": "ferromagnetic", "net spin moment": 2.0, "spin moment of V": 1.76}, "volume_above_measured_percent": 3.0}, {"method": "MS2", "program": "VASP 6.6.1", "qualified_as": {"magnetic order": "undecided"}, "values": {"magnetic order": "ferromagnetic", "net spin moment": 2.0, "spin moment of V": 1.71}, "volume_above_measured_percent": 9.5}, {"method": "revTPSS", "program": "VASP 6.6.1", "qualified_as": {"magnetic order": "undecided"}, "caution": "Some of these results are doubtful; see the notes after them.", "values": {"magnetic order": "ferromagnetic", "net spin moment": 2.0, "spin moment of V": 1.69}, "volume_above_measured_percent": 33.4, "notes_on_the_results": {"notes": ["Another order, which lay 0.1 meV per V below parallel spins in the rougher runs, has no final run on this state's structure. So their lead may be smaller, and none is counted."]}}, {"method": "r²SCAN", "program": "our DFT code", "qualified_as": {"net spin moment": "in its own antiferromagnetic order"}, "values": {"magnetic order": "antiferromagnetic", "net spin moment": 0.0, "spin moment of V": 1.73}, "volume_above_measured_percent": 8.3, "vCPU_hours": 5.2, "longest_run": "Our DFT code, r²SCAN relaxation (32 atoms, 30 k-points, spin-polarised, 14 steps): 2.7 min on 16 vCPUs (Intel Xeon)"}, {"method": "r²SCAN", "program": "VASP 6.6.1", "qualified_as": {"magnetic order": "undecided"}, "caution": "Some of these results are doubtful; see the notes after them.", "values": {"magnetic order": "ferromagnetic", "net spin moment": 2.0, "spin moment of V": 1.73}, "volume_above_measured_percent": 8.3, "notes_on_the_results": {"notes": ["Another order, which lay 50 meV per V below parallel spins in the rougher runs, has no final run on this state's structure. So their lead may be smaller, and none is counted."]}}, {"method": "r²SCAN", "program": "ABINIT 10.8.3", "qualified_as": {"net spin moment": "in its own antiferromagnetic order"}, "values": {"magnetic order": "antiferromagnetic", "net spin moment": 0.0, "spin moment of V": 1.74}, "volume_above_measured_percent": 9.2}, {"method": "r²SCAN+D3", "program": "our DFT code", "qualified_as": {"net spin moment": "in its own antiferromagnetic order"}, "values": {"magnetic order": "antiferromagnetic", "net spin moment": 0.0, "spin moment of V": 1.72}, "volume_above_measured_percent": 2.1, "vCPU_hours": 2.5, "longest_run": "Our DFT code, r²SCAN+D3 relaxation (32 atoms, 30 k-points, spin-polarised, 11 steps): 61 s on 16 vCPUs (AMD EPYC)"}, {"method": "r²SCAN+D4", "program": "our DFT code", "qualified_as": {"net spin moment": "in its own antiferromagnetic order"}, "values": {"magnetic order": "antiferromagnetic", "net spin moment": 0.0, "spin moment of V": 1.73}, "volume_above_measured_percent": 3.8, "vCPU_hours": 2.9, "longest_run": "Our DFT code, r²SCAN+D4 relaxation (32 atoms, 30 k-points, spin-polarised, 11 steps): 90 s on 16 vCPUs (AMD EPYC)"}, {"method": "r²SCAN+rVV10", "program": "our DFT code", "qualified_as": {"net spin moment": "in its own antiferromagnetic order"}, "values": {"magnetic order": "antiferromagnetic", "net spin moment": 0.0, "spin moment of V": 1.72}, "volume_above_measured_percent": 1.4, "vCPU_hours": 3.3, "longest_run": "Our DFT code, r²SCAN+rVV10 relaxation (8 atoms, 6×6×6 k-mesh, spin-polarised, 4 steps): 67 s on 16 vCPUs (AMD EPYC)"}, {"method": "r²SCAN-L", "program": "VASP 6.6.1", "qualified_as": {"magnetic order": "undecided"}, "values": {"magnetic order": "ferromagnetic", "net spin moment": 2.0, "spin moment of V": 1.7}, "volume_above_measured_percent": 3.2}, {"method": "SCAN", "program": "VASP 6.6.1", "qualified_as": {"net spin moment": "in its own antiferromagnetic order"}, "values": {"magnetic order": "antiferromagnetic", "net spin moment": 0.0, "spin moment of V": 1.72}, "volume_above_measured_percent": 6.1}], "functionals with a Hubbard U": [{"method": "PBE+U", "program": "our DFT code", "qualified_as": {"magnetic order": "undecided"}, "caution": "Some of these results are doubtful; see the notes after them.", "values": {"magnetic order": "ferromagnetic", "net spin moment": 2.0, "spin moment of V": 1.77}, "volume_above_measured_percent": 26.0, "vCPU_hours": 2.5, "longest_run": "Our DFT code, PBE+U relaxation (8 atoms, 4×4×4 k-mesh, spin-polarised, 31 steps): 7.8 min on 4 vCPUs (Intel Xeon)", "notes_on_the_results": {"notes": ["Its relaxed structure has space group P-1."]}}, {"method": "r²SCAN+U+rVV10", "program": "our DFT code", "qualified_as": {"net spin moment": "in its own antiferromagnetic order"}, "values": {"magnetic order": "antiferromagnetic", "net spin moment": 0.0, "spin moment of V": 1.75}, "volume_above_measured_percent": 2.1, "vCPU_hours": 2.9, "longest_run": "Our DFT code, r²SCAN+U+rVV10 search for the lowest filling of the orbitals (8 atoms, 3×3×3 k-mesh, spin-polarised, light settings): 2.5 min on 4 vCPUs (Intel Xeon)", "notes_on_the_results": {"notes": ["Its relaxed structure has space group P-1."]}}], "hybrid functionals": [{"method": "B3LYP", "program": "our DFT code", "qualified_as": {"magnetic order": "its energy against the other sort of order wasn't established"}, "caution": "Some of these results are doubtful; see the notes after them.", "values": {"magnetic order": "ferromagnetic", "net spin moment": 2.0, "spin moment of V": 1.76}, "volume_above_measured_percent": 88.6, "vCPU_hours": 36, "longest_run": "Our DFT code, B3LYP relaxation (16 atoms, 32 k-points, spin-polarised, 22 steps): 24 min on 32 vCPUs (Intel Xeon)", "notes_on_the_results": {"notes": ["Its relaxed structure has space group P-1."]}}, {"method": "HSE06", "program": "our DFT code", "qualified_as": {"magnetic order": "undecided"}, "caution": "Some of these results are doubtful; see the notes after them.", "values": {"magnetic order": "ferromagnetic", "net spin moment": 2.0, "spin moment of V": 1.75}, "volume_above_measured_percent": 21.8, "vCPU_hours": 19, "longest_run": "Our DFT code, HSE06 single point (16 atoms, 32 k-points, spin-polarised): 8.1 min on 32 vCPUs (Intel Xeon)"}, {"method": "HSE06+D3", "program": "our DFT code", "qualified_as": {"magnetic order": "its energy against the other sort of order wasn't established"}, "values": {"magnetic order": "ferromagnetic", "net spin moment": 2.0, "spin moment of V": 1.73}, "volume_above_measured_percent": -0.3, "vCPU_hours": 14, "longest_run": "Our DFT code, HSE06+D3 single point (16 atoms, 32 k-points, spin-polarised): 7.0 min on 32 vCPUs (Intel Xeon)"}, {"method": "HSEsol", "program": "our DFT code", "qualified_as": {"magnetic order": "its energy against the other sort of order wasn't established"}, "values": {"magnetic order": "ferromagnetic", "net spin moment": 2.0, "spin moment of V": 1.73}, "volume_above_measured_percent": 10.6, "vCPU_hours": 113, "longest_run": "Our DFT code, HSEsol relaxation (16 atoms, 32 k-points, spin-polarised, 9 steps): 81 min on 32 vCPUs (Intel Xeon)"}, {"method": "PBE0", "program": "our DFT code", "qualified_as": {"magnetic order": "undecided"}, "caution": "Some of these results are doubtful; see the notes after them.", "values": {"magnetic order": "ferromagnetic", "net spin moment": 2.0, "spin moment of V": 1.75}, "volume_above_measured_percent": 21.8, "vCPU_hours": 24, "longest_run": "Our DFT code, PBE0 single point (16 atoms, 32 k-points, spin-polarised): 10 min on 32 vCPUs (AMD EPYC)"}, {"method": "r²SCAN0", "program": "our DFT code", "qualified_as": {"magnetic order": "its energy against the other sort of order wasn't established"}, "values": {"magnetic order": "ferromagnetic", "net spin moment": 2.0, "spin moment of V": 1.76}, "volume_above_measured_percent": 9.1, "vCPU_hours": 27, "longest_run": "Our DFT code, r²SCAN0 single point (16 atoms, 32 k-points, spin-polarised): 15 min on 32 vCPUs (Intel Xeon)"}, {"method": "r²SCANh", "program": "our DFT code", "qualified_as": {"net spin moment": "in its own antiferromagnetic order"}, "values": {"magnetic order": "antiferromagnetic", "net spin moment": 0.0, "spin moment of V": 1.74}, "volume_above_measured_percent": 8.5, "vCPU_hours": 20, "longest_run": "Our DFT code, r²SCANh single point (16 atoms, 32 k-points, spin-polarised): 8.9 min on 32 vCPUs (Intel Xeon)"}]}, "without_a_value": [{"methods": ["OFR2 in VASP"], "why": "Our set-up doesn't run it."}], "notes_on_the_results": {"notes_on_several_methods": [{"methods": ["AM05", "BLYP", "revPBE", "RPBE", "revTPSS"], "note": "Its relaxation moved far from the starting structure, so its bonding may differ from the real crystal's."}, {"methods": ["AM05", "BLYP", "PBE", "revPBE", "RPBE", "revTPSS", "PBE+U", "B3LYP", "HSE06", "PBE0"], "note": "Its layers, chains or molecules are all but unbound in this functional, so its volume probably depends on where the relaxation stopped."}]}}